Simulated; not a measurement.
{"formula": "BiB3O6", "space_group": "P2_1/c", "property": "Seebeck coefficient against doping and temperature", "of": {"carriers": "holes"}, "method": {"name": "Boltzmann equation at a constant relaxation time, on r²SCAN's bands with spin–orbit coupling", "program": "The DFT code and BoltzTraP2 26.3.1", "known_error": "In our only tests with gaps over 1 eV in r²SCAN, on three oxides and TiCoSb, whose gaps reach 2.2 eV, it fell short of all 14 measured coefficients, typically by a third. Our checks add no k-points between the lines that a note describes, so a value can occasionally be off by several times what they show, above all where many bands cross near an edge, as in a supercell."}, "notes": ["Each mass is that of one parabolic band with as many holes and the same conductivity or Seebeck coefficient.", "While one sign of carrier conducts, the coefficient depends on how the relaxation time changes with energy, and not on its length. The second set of values has scattering in proportion to the density of states, which in doped crystals missed measurements by more, nearly always falling short, and sometimes had the wrong sign.", "The highest power factor is sought among the dopings of 10¹⁷ to 10²¹ per cm³ that give the coefficient the carriers' own sign, and leave the Fermi level within 0.5 eV of the gap.", "Doping only moves the Fermi level in the static crystal's bands, which is crude at 10²¹ per cm³. Phonon drag and polarons are left out, and whether the crystal can be so doped or so heated isn't calculated.", "The remaining notes are on the crystal's structure and ground state.", "With spin–orbit coupling a gap in r²SCAN is usually too narrow, so it needn't be nearer the real one than the gap without."], "caution": "Some of these results are doubtful; see the notes after them.", "structure": {"cell": {"a": 4.425, "b": 6.735, "c": 14.001, "beta": 95.59}, "sites": [["Bi", "4e", 0.2206, 0.2017, 0.069], ["B", "4e", 0.1216, 0.081, 0.3599], ["B", "4e", 0.1726, 0.6899, 0.7476], ["B", "4e", 0.3436, 0.7409, 0.088], ["O", "4e", 0.0635, 0.1816, 0.2672], ["O", "4e", 0.158, 0.5632, 0.0936], ["O", "4e", 0.233, 0.6187, 0.8406], ["O", "4e", 0.2338, 0.6306, 0.506], ["O", "4e", 0.3413, 0.1891, 0.4273], ["O", "4e", 0.346, 0.6393, 0.6763]], "relaxed_in": "r²SCAN", "starting_structure": "a calculated one from the Materials Project"}, "values": {"net_doping_per_cm3": [1e+18, 1e+19, 1e+20, 1e+21], "seebeck_coefficient_microvolt_per_K": {"300 K": [614, 416, 219, 49], "600 K": [677, 479, 281, 94], "900 K": [718, 520, 322, 131]}, "seebeck_coefficient_with_scattering_by_density_of_states_microvolt_per_K": {"300 K": [596, 398, 204, 30], "600 K": [654, 455, 257, 58], "900 K": [686, 487, 288, 88]}, "seebeck_coefficient_by_axis_microvolt_per_K": {"best conducting": {"300 K": [617, 418, 221, 50], "600 K": [679, 480, 282, 94], "900 K": [717, 519, 321, 129]}, "second": {"300 K": [613, 415, 218, 45], "600 K": [672, 473, 275, 82], "900 K": [709, 511, 312, 119]}, "third": {"300 K": [565, 367, 176, 84], "600 K": [700, 502, 313, 192], "900 K": [null, null, null, null]}}, "conductivity_over_relaxation_time_1e18_per_ohm_m_s": {"300 K": [0.017, 0.17, 1.6, 13], "600 K": [0.014, 0.14, 1.4, 11], "900 K": [0.011, 0.11, 1.1, 8.9]}, "conductivity_over_relaxation_time_by_axis_1e18_per_ohm_m_s": {"best conducting": {"300 K": [0.034, 0.34, 3.4, 28], "600 K": [0.03, 0.3, 3.0, 24], "900 K": [0.024, 0.24, 2.3, 19]}, "second": {"300 K": [0.014, 0.14, 1.4, 11], "600 K": [0.012, 0.12, 1.2, 9.1], "900 K": [0.0091, 0.091, 0.88, 6.9]}, "third": {"300 K": [0.0015, 0.015, 0.13, 0.76], "600 K": [0.0011, 0.011, 0.1, 1.0], "900 K": [null, null, null, null]}}, "fermi_level_below_the_valence_band_top_eV": {"300 K": [-0.13, -0.07, 0.0, 0.13], "600 K": [-0.3, -0.18, -0.06, 0.11], "900 K": [-0.5, -0.32, -0.14, 0.07]}, "conductivity_mass_in_electron_masses": {"300 K": [1.7, 1.7, 1.7, 2.1], "600 K": [2.0, 2.0, 2.0, 2.5], "900 K": [2.5, 2.5, 2.6, 3.2]}, "seebeck_mass_in_electron_masses": {"300 K": [2.5, 2.5, 2.4, 1.7], "600 K": [2.1, 2.1, 2.0, 1.7], "900 K": [1.9, 1.9, 1.9, 1.7]}, "highest_power_factor_over_relaxation_time_1e10_W_per_m_K2_s": {"300 K": 8.5, "600 K": 14, "900 K": 17}, "doping_at_that_power_factor_per_cm3": {"300 K": 2e+20, "600 K": 3e+20, "900 K": 5e+20}, "seebeck_coefficient_at_that_power_factor_microvolt_per_K": {"300 K": 168, "600 K": 177, "900 K": 186}, "gap_of_these_bands_eV": 3.76}, "ground_state": {"method": "r²SCAN", "program": "dft", "energy_above_hull_meV_per_atom": 6, "magnetic_order": "none"}, "notes_on_the_results": {"notes": ["The bands have a gap of 3.76 eV, against a gap of 4.60 eV without spin–orbit coupling.", "The sums count the calculated bands' states within 1.2 eV of the band edges, with BoltzTraP2's limit on the Fermi function's argument (fd._FD_XMAX) set to 60. For the second set, our script finds the mean squared velocity at each energy in bins of 0.005 meV, on up to eight randomly shifted k-meshes.", "BoltzTraP2 interpolated the bands from 440 k-points that symmetry leaves distinct, and misses further points near the edges by about 1 meV. The crystal's lattice planes lie up to 13.9 Å apart, so each k-point near a band edge was put on a line of 16 across the zone, at right angles to those planes. As a check, the sums were repeated with lines of half as many, and with a Fourier series that is smoother from one line to the next, each time with other random shifts. That changes the given tables of Seebeck coefficients and conductivities by 5% or less, with a coefficient's size taken as at least 86 μV/K and at most 500. Any that it changes by over 5%, or doesn't give, is null, as is an axis's coefficient wherever its conductivity is. So is any mass or power factor that rests on one, or itself changes by over 10%, or whose best doping isn't settled.", "The values without an axis are for grains of all orientations side by side. In so low a symmetry the axes are the conductivity's principal ones, which are found anew at each doping and temperature. It can conduct under 5% as well along the third as it does at best, so the coefficient there is of little use.", "The remaining notes are on the crystal's structure and ground state.", "The crystal lies 6 meV per atom above another structure of this formula, one from the Materials Project in space group Pca2_1.", "Without spin–orbit coupling, a wide gap in r²SCAN of an oxide of Bi is typically within about 10% of the measured edge of absorption."]}, "run_times": {"this_property": ["r²SCAN+SOC single point with band energies, 3 runs (40 atoms, 30 k-points): from 44 s (bands at 13 k-points) to 74 s (bands at 80 k-points) on 16 vCPUs, summing to 3.0 min.", "r²SCAN+SOC single point with band energies, 3 runs (40 atoms, 30 k-points, bands at 119 k-points): 1.7 to 5.2 min each on 16 vCPUs (Intel Xeon), summing to 11 min.", "BoltzTraP2, band interpolation and Boltzmann transport, 3 runs (40 atoms, 20 bands): from 22 s (224 irreducible k-points) to 35 s (440 irreducible k-points) on 4 vCPUs (AMD EPYC), summing to 83 s.", "Together these used 3.7 vCPU-hours."]}}